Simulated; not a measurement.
{"formula": "MoSi2", "space_group": "P6_222", "property": "point defect", "of": {"defect": "Sb on Si's site"}, "method": {"name": "HSE06 supercell at one k-point, with the atoms relaxed from where r²SCAN left them after a search in PBEsol, and corrected for its size, with r²SCAN's changes of energy in a larger supercell of 162 atoms", "program": "VASP 6.6.1, with our DFT code for the band gap and the permittivities, and pydefect 0.10.1 for the correction", "known_error": "Twenty donors' levels were 0.13 eV from measured ones on average, but the eight deeper than 0.1 eV were 0.3 off and the worst 1.2; those tests had no larger supercell and no relaxation in the hybrid."}, "notes": ["Charges from +1 to −1 were calculated, in a supercell of 72 atoms whose images lie 10.3 Å apart. There, at one mean-value k-point, away from Γ, VASP relaxed 14 defect structures with PBEsol, and then, with r²SCAN, the best at each charge that the defect held. A relaxation stops, often at its first step in the second functional, once it is predicted to gain under 4 meV more in the first or 8 meV in the second, and that gain is counted. One that runs out of steps may have up to 50 meV left. The size correction (after Kumagai and Oba) uses a static permittivity of 47 to 55 by axis.", "A DX centre isn't ruled out, since the search has missed that deep state of charge −1 in other such donors. Only the nearest neighbours are listed, so longer bonds may be left out.", "A shallow level's depth isn't the hybrid's own, since the model takes its mass and permittivity from the study in r²SCAN.", "The remaining notes are on the crystal's structure and ground state.", "A real form can lie above another if it is made at high pressure or temperature. DFT can also misrank two forms, as r²SCAN puts rutile above anatase, and hcp Co above bcc.", "In an intermetallic compound, boride, carbide or silicide of a transition metal, the gap in r²SCAN can be too wide as well as too narrow."], "values": {"host_band_gap_eV": 0.54, "stable_charges": [1, 0], "transition_levels": [{"charges": "+1/0", "above_valence_band_eV": 0.54, "below_conduction_band_eV": 0.0, "kind": "shallow donor"}]}, "structure": {"cell": {"a": 4.584, "c": 6.576}, "sites": [["Mo", "3c", 0.5, 0, 0], ["Si", "6i", 0.1639, 0.3278, 0]], "relaxed_in": "r²SCAN", "starting_structure": "a calculated one from the Materials Project"}, "ground_state": {"method": "r²SCAN", "program": "our DFT code", "energy_above_hull_meV_per_atom": 30, "magnetic_order": "none"}, "notes_on_the_results": {"notes": ["VASP then relaxed the perfect cell and three of the defect's structures in HSE06, on the same lattice. The perfect cell's atoms hardly moved. The valence-band top is the perfect cell's highest level, moved by r²SCAN's step from its k-point to the true top, and the gap of 0.5 eV is HSE06's by our DFT code.", "With r²SCAN, VASP also relaxed the states that are stable or nearly so in a larger supercell, of 162 atoms whose images lie 13.2 Å apart, and corrected them likewise. That changed their energies by −0.02 eV at +1 and −0.17 eV at 0. HSE06 wasn't run in that cell, and its energies at those charges are given the same changes.", "As the Fermi level rises through the gap, the defect's charge goes from +1 to 0. (+1/0) is shallow: no deeper state of its electron was found, and a hydrogen-like model with a calculated band mass of 0.42 free-electron masses binds it by under 0.01 eV. No negative state was found to be stable in the gap (though the crossing (+1/−1) lies only 0.17 eV inside the conduction band).", "Counting from the valence-band top, the study from r²SCAN's energies, in the same gap, has (+1/0) shallow, under 0.01 eV from the conduction-band bottom by a hydrogen-like model.", "At a charge of +1, it has 5 Mo at 2.63 to 2.72 Å and 7 Si at 2.67 to 3.15 Å, where Si had 7 Si at 2.55 to 3.14 Å and 5 Mo at 2.57 to 2.67 Å.", "The defect's own relaxation in HSE06 gained 0.00 eV at +1, 0.01 eV at 0 and 0.04 eV at −1.", "The remaining notes are on the crystal's structure and ground state.", "The crystal lies 30 meV per atom above another structure of this formula, a measured one (COD 1010282) in space group I4/mmm."]}, "run_times": {"this_property": ["Our DFT code, r²SCAN single point (9 atoms, 100 k-points): 3 s on 4 vCPUs (Intel Xeon 6975P-C).", "Our DFT code, HSE06 single point with band energies (9 atoms, 144 k-points, bands at 1 k-point): 24 s on 16 vCPUs (AMD EPYC).", "Our DFT code, r²SCAN single point with band energies (9 atoms, 245 k-points, bands at 4 k-points): 6 s on 4 vCPUs (AMD EPYC).", "Our DFT code, r²SCAN DFPT Γ-point phonons, permittivity and Born charges with their ground state (9 atoms, 384 k-points, 1,152-point k-mesh for the density and further k-points of its own for the field's response): 2.8 min on 4 vCPUs (Intel Xeon Platinum 8488C).", "pydefect, finite-size charge corrections, 17 runs: 2 to 3 s each on 4 vCPUs (AMD EPYC), summing to 35 s.", "Its runs, timed or not, include those on the perfect crystal, and the semilocal search for the defect's structures."]}}